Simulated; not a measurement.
{"formula": "Y2ScMg6", "space_group": "P6/mmm", "property": "magnetic ground state among collinear orders", "method": {"name": "r²SCAN", "program": "dft", "known_error": "On metals with no moment on V to Ni or in an f shell in our tests, it told rightly whether a magnet has a net moment or is an antiferromagnet in 4 of 7, gave moments to 7 of 18 that have no magnetic order, and made weak magnets' moments several times too large. Its competing phases and elements may have used any of our builds. Put on one zero, their energies agreed within 0.13 meV per atom in nine of ten, but about one magnetic run in fifty ended in another state."}, "notes": ["The moments are spins alone, and a site's is that within a sphere whose radius is about 0.4 of its atom's shortest bond.", "The polarisation is averaged over about 0.1 eV.", "This is the lowest state found from seven collinear starts."], "caution": "Some of these results are doubtful; see the notes after them.", "values": {"magnetic_order": "ferromagnetic", "kind_of_order_is_decided_in_this_method": false, "net_moment_μB_per_formula_unit": 0.18, "magnetisation_T": 0.009, "site_moments_μB": {"Sc": 0.09}, "spin_polarisation_at_fermi_level_percent": 0}, "structure": {"cell": {"a": 8.949, "c": 3.283}, "sites": [["Y", "2c", "1/3", "2/3", 0], ["Sc", "1a", 0, 0, 0], ["Mg", "6k", 0.3279, 0, 0.5]], "relaxed_in": "r²SCAN", "starting_structure": "a calculated one from the Alexandria database"}, "ground_state": {"method": "r²SCAN", "program": "dft", "energy_above_hull_meV_per_atom": 42}, "notes_on_the_results": {"notes": ["Its moments are too faint for the states to be ranked, so the kind of order isn't decided.", "DFT often gives a metal weak moments that the real one lacks, so this one's may not be real."]}}